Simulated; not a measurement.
{"formula": "Zr5Fe2Pd", "space_group": "I4/mcm", "property": "magnetic moments under pressure", "method": {"name": "r²SCAN, from cells of slightly less and more volume with the shape and atoms relaxed, at 0 K", "program": "dft", "known_error": "In our tests of r²SCAN on three strongly magnetic metals, the net moment's fall with pressure was within 12% of the measured one in two of them, but three times too small in YFe₂, and in 29 crystals whose d ln m/d ln V was 1 or more, another meta-GGA found no magnetic order in half, and typically differed by a factor of two in the rest."}, "notes": ["The remaining notes are on the crystal's structure and ground state.", "r²SCAN puts the magnetic metals Cr, Fe and Co too low in energy beside many of their compounds, so one that has been made can seem unstable, most of all where that element is among its competing phases.", "r²SCAN can give a metal moments that are too large, or that the real one lacks, and can choose the wrong order."], "values": {"log_moment_slope_with_log_volume": 2.36, "hydrostatic_bulk_modulus_GPa": 109}, "structure": {"cell": {"a": 7.366, "c": 11.156}, "sites": [["Zr", "4c", 0, 0, 0], ["Zr", "16l", 0.156, 0.656, 0.143], ["Fe", "8h", 0.3665, 0.8665, 0], ["Pd", "4a", 0, 0, 0.25]], "relaxed_in": "r²SCAN", "starting_structure": "a calculated one from the Alexandria database"}, "ground_state": {"method": "r²SCAN", "program": "dft", "energy_above_hull_meV_per_atom": 106, "magnetic_order": "antiferromagnetic"}, "notes_on_the_results": {"notes": ["With 2% less and more volume (steps of 0.02 in ln V), and the shape and atoms relaxed, in the same magnetic order, the pressure changes by +2.27 and −2.10 GPa, which is a bulk modulus of 109 GPa. Each 1% of volume changes a by 0.34% and c by 0.32%.", "The integral of the spin density's size, which is 0.69 μB per atom, changes by −4.88% when squeezed and by +4.57% when stretched, so d ln m/d ln V is 2.36."]}, "run_times": {"this_property": ["r²SCAN relaxation in a fixed cell, 5 runs (32 atoms, 150 k-points, spin-polarised): from 63 s (2 steps) to 3.3 min (3 steps) on 16 vCPUs (Intel Xeon), summing to 10 min."]}}